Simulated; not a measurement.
{"formula": "V3Rh3Pt2", "space_group": "Pmmm", "property": "plasma frequency and Fermi velocity", "method": {"name": "r²SCAN", "program": "The DFT code and BoltzTraP2 26.3.1", "known_error": "In our tests on 28 metals, its plasma frequencies missed the measured ones by 13% in the median and were mostly too high, most of all in the magnets Fe and FeSn, at 1.7 and 2.6 times the measured."}, "notes": ["BoltzTraP2 interpolated the bands from 5067 irreducible k-points. The sums over the Fermi surface are at 300 K, without spin–orbit coupling, averaged over magnetic domains. The plasma frequency is Drude's, unscreened. All electrons are taken to have one mean free path λ, which isn't calculated. Correlations that make electrons heavier are left out.", "These are the figures of the magnetic order that is given, and can change much with that order.", "The remaining notes are on the crystal's structure and ground state.", "r²SCAN can give a metal moments that are too large, or that the real one lacks, and can choose the wrong order."], "caution": "The crystal's structure or ground state is in some doubt; see the notes after the results.", "structure": {"cell": {"a": 3.8, "b": 3.828, "c": 7.647}, "sites": [["V", "1a", 0, 0, 0], ["V", "2r", 0, 0.5, 0.2574], ["Rh", "1c", 0, 0, 0.5], ["Rh", "1f", 0.5, 0.5, 0], ["Rh", "1h", 0.5, 0.5, 0.5], ["Pt", "2s", 0.5, 0, 0.2482]], "relaxed_in": "r²SCAN", "starting_structure": "a calculated one from the Alexandria database"}, "values": {"plasma_frequency_eV": 3.43, "rms_fermi_velocity_1e5_m_per_s": 2.83, "resistivity_times_mean_free_path_1e-16_ohm_m2": 13.3, "lowest_plasma_frequency_eV": 2.72, "highest_plasma_frequency_eV": 3.79, "resistivity_times_mean_free_path_along_best_axis_1e-16_ohm_m2": 11.5, "resistivity_times_mean_free_path_along_worst_axis_1e-16_ohm_m2": 19.1}, "ground_state": {"method": "r²SCAN", "program": "dft", "energy_above_hull_meV_per_atom": 37, "magnetic_order": "antiferromagnetic"}, "notes_on_the_results": {"notes": ["The plasma frequency is 3.79 eV along a, 3.66 along b and 2.72 along c, with a root mean square of 3.43. On their own k-mesh, these sums have 0.78 states per eV and atom at the Fermi level.", "The resistivity times λ is 11.5 × 10⁻¹⁶ Ω m² along b, 11.6 along a and 19.1 along c, with a harmonic mean of 13.3.", "The remaining notes are on the crystal's structure and ground state.", "In its magnetic order, a distortion strains the crystal by up to 0.2% and shifts atoms by up to 0.01 Å, which is averaged out in the structure that is given."]}, "run_times": {"this_property": ["r²SCAN single point with band energies, 29 runs (16 atoms, 400 k-points, spin-polarised): from 51 s (bands at 337 k-points) to 2.1 min (bands at 338 k-points) on 16 vCPUs, summing to 36 min.", "BoltzTraP2, band interpolation and Boltzmann transport, 4 runs (16 atoms, 30 bands): from 6 s (109 irreducible k-points) to 23 s (1,814 irreducible k-points) on 4 vCPUs (AMD EPYC), summing to 43 s.", "BoltzTraP2, band interpolation and Boltzmann transport (16 atoms, 30 bands, 5,067 irreducible k-points): 2.0 min on 32 vCPUs (AMD EPYC).", "Together these used 11 vCPU-hours."]}}